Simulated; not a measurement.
{"formula": "InAl3N4", "space_group": "Cm", "property": "second-order optical susceptibility", "method": {"name": "r²SCAN perturbation theory to third order, for the electrons at low frequency with the ions held", "program": "The DFT code for the response for the crystal's structure, with our own scripts for the figures over directions", "known_error": "In our tests on 17 crystals with gaps over 1.5 eV in r²SCAN, a main entry was typically 15% from the one measured with infrared light and at worst 3 times it, in NaNO₂, and small entries were far rougher."}, "notes": ["The response has local fields but no excitons, and keeps r²SCAN's own gap, which is about 2.8 eV on its k-mesh, though a mesh can miss the band edges.", "d is half of χ⁽²⁾, in Voigt's notation with x along a, y along b and z normal to both. Symmetry, and Kleinman's at low frequency, gives the entries that aren't listed, and all change sign in the inverted crystal.", "A powder's d is Kurtz and Perry's root mean square over orientations, which ignores phase matching. The largest d is a size, without its sign.", "The remaining notes are on the crystal's structure and ground state.", "The gap in r²SCAN is typically 20 to 30% too narrow, by our tests."], "values": {"powder_d_pm_per_V": 1.62, "largest_d_with_pump_and_harmonic_polarised_alike_pm_per_V": 2.34, "light_polarised_for_that_d": "at θ = 52° from z and φ = 115° from x", "d_pm_per_V": {"d32": 1.7, "d13": -1.52, "d11": -0.86, "d12": -0.37, "d31": -0.19, "d33": -0.08}, "refractive_indices_for_light_polarised": {"along b": 2.17, "at θ = 42° from z and φ = 180° from x": 2.19, "at θ = 48° from z and φ = 0° from x": 2.237}, "miller_ratio_pm_per_V": 0.029}, "structure": {"cell": {"a": 11.774, "b": 3.202, "c": 5.575, "beta": 117.84}, "sites": [["In", "2a", 0, 0, 0], ["Al", "2a", 0.2443, 0, 0.5813], ["Al", "2a", 0.4968, 0, 0.5036], ["Al", "2a", 0.7546, 0, 0.0932], ["N", "2a", 0.2037, 0, 0.2049], ["N", "2a", 0.4232, 0, 0.734], ["N", "2a", 0.6861, 0, 0.6944], ["N", "2a", 0.9375, 0, 0.2983]], "relaxed_in": "r²SCAN", "starting_structure": "an ordered model of a disordered alloy, made by putting other elements into a structure from the Materials Project or the Crystallography Open Database and relaxing it with the learned potential PET-OMat"}, "ground_state": {"method": "r²SCAN", "program": "dft", "energy_above_hull_meV_per_atom": 85, "magnetic_order": "none"}, "notes_on_the_results": {"notes": ["Miller's ratio is the powder's d over the cube of the mean linear susceptibility. The run bounds its own numerical error at 0.01 pm/V in an entry of d, which leaves out the errors of the cutoff and the PAW data.", "The structure was relaxed with older ones."]}, "run_times": {"this_property": ["r²SCAN DFPT Raman tensors and χ⁽²⁾ with their ground state (8 atoms, 196 k-points, further k-points of its own for the field's response): 1.7 min on 16 vCPUs (Intel Xeon)."]}}